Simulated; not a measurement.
{"formula": "Ag3(NO3)2(N3)", "space_group": "Cmc2_1", "property": "Seebeck coefficient against doping and temperature", "of": {"carriers": "holes"}, "method": {"name": "Boltzmann equation at a constant relaxation time, on HSE06's bands with spin–orbit coupling, as our own script fitted them to its levels and r²SCAN's", "program": "The DFT code and BoltzTraP2 26.3.1", "known_error": "In our only tests with gaps over 1 eV in r²SCAN, on three oxides and TiCoSb, whose gaps reach 2.2 eV, it fell short of all 14 measured coefficients, typically by a third. Our checks add no k-points between the lines that a note describes, so a value can occasionally be off by several times what they show, above all where many bands cross near an edge, as in a supercell."}, "notes": ["Each mass is that of one parabolic band with as many holes and the same conductivity or Seebeck coefficient.", "While one sign of carrier conducts, the coefficient depends on how the relaxation time changes with energy, and not on its length. The second set of values has scattering in proportion to the density of states, which in doped crystals missed measurements by more, nearly always falling short, and sometimes had the wrong sign.", "Doping only moves the Fermi level in the static crystal's bands, which is crude at 10²¹ per cm³. Phonon drag and polarons are left out, and whether the crystal can be so doped or so heated isn't calculated.", "The remaining notes are on the crystal's structure and ground state.", "r²SCAN makes azides too stable beside N₂. So an azide can seem stable though the real one would release energy by giving off N₂.", "r²SCAN puts Cu's and Ag's filled d levels too high, so such a compound's gap is typically 0.8 to 1.5 eV too narrow, and can close."], "caution": "Some of these results are doubtful; see the notes after them.", "values": {"net_doping_per_cm3": [1e+18, 1e+19, 1e+20, 1e+21], "seebeck_coefficient_microvolt_per_K": {"300 K": [656, 458, 270, 111], "600 K": [750, 552, 355, 164], "900 K": [784, 585, 387, 189]}, "seebeck_coefficient_with_scattering_by_density_of_states_microvolt_per_K": {"300 K": [561, 364, 177, 76], "600 K": [683, 485, 291, 121], "900 K": [738, 540, 343, 155]}, "seebeck_coefficient_by_axis_microvolt_per_K": {"a": {"300 K": [596, 398, 205, 28], "600 K": [685, 486, 290, 111], "900 K": [753, 555, 358, 179]}, "b": {"300 K": [605, 407, 215, 55], "600 K": [704, 506, 310, 132], "900 K": [753, 554, 357, 166]}, "c": {"300 K": [666, 469, 280, 117], "600 K": [756, 558, 360, 168], "900 K": [786, 588, 390, 191]}}, "conductivity_over_relaxation_time_1e18_per_ohm_m_s": {"300 K": [0.014, 0.13, 1.3, 10], "600 K": [0.0099, 0.099, 0.98, 8.8], "900 K": [0.0081, 0.081, 0.8, 7.3]}, "conductivity_over_relaxation_time_by_axis_1e18_per_ohm_m_s": {"a": {"300 K": [0.0022, 0.022, 0.19, 0.8], "600 K": [0.00093, 0.0093, 0.088, 0.56], "900 K": [0.0006, 0.006, 0.058, 0.46]}, "b": {"300 K": [0.0044, 0.043, 0.39, 1.8], "600 K": [0.0021, 0.021, 0.2, 1.5], "900 K": [0.0014, 0.014, 0.14, 1.2]}, "c": {"300 K": [0.034, 0.34, 3.3, 28], "600 K": [0.027, 0.27, 2.6, 24], "900 K": [0.022, 0.22, 2.2, 20]}}, "fermi_level_below_the_valence_band_top_eV": {"300 K": [-0.13, -0.07, 0.0, 0.08], "600 K": [-0.33, -0.21, -0.09, 0.05], "900 K": [-0.55, -0.37, -0.19, 0.01]}, "conductivity_mass_in_electron_masses": {"300 K": [2.1, 2.1, 2.2, 2.8], "600 K": [2.8, 2.8, 2.9, 3.2], "900 K": [3.5, 3.5, 3.5, 3.8]}, "seebeck_mass_in_electron_masses": {"300 K": [3.5, 3.5, 3.7, 4.1], "600 K": [3.6, 3.6, 3.6, 3.5], "900 K": [3.2, 3.2, 3.1, 2.9]}, "highest_power_factor_over_relaxation_time_1e10_W_per_m_K2_s": {"300 K": 14, "600 K": 24, "900 K": 26}, "doping_at_that_power_factor_per_cm3": {"300 K": 5e+20, "600 K": 9e+20, "900 K": 1e+21}, "seebeck_coefficient_at_that_power_factor_microvolt_per_K": {"300 K": 152, "600 K": 177, "900 K": 189}, "gap_of_these_bands_eV": 3.54}, "structure": {"cell": {"a": 13.205, "b": 5.857, "c": 9.278}, "sites": [["Ag", "4a", 0, 0.0774, 0], ["Ag", "8b", 0.1374, 0.4087, 0.4387], ["N", "4a", 0, 0.2939, 0.5876], ["N", "4a", 0, 0.3234, 0.713], ["N", "4a", 0, 0.3585, 0.8378], ["N", "8b", 0.1979, 0.1288, 0.1697], ["O", "8b", 0.1122, 0.1676, 0.2238], ["O", "8b", 0.2016, 0.0614, 0.0399], ["O", "8b", 0.2235, 0.3416, 0.7399]], "relaxed_in": "r²SCAN", "starting_structure": "a measured one from the Crystallography Open Database"}, "ground_state": {"method": "r²SCAN", "program": "dft", "energy_above_hull_meV_per_atom": 168, "magnetic_order": "none"}, "notes_on_the_results": {"notes": ["The bands are r²SCAN's, corrected by a fit to HSE06's own levels at 48 k-points. Near the edges the fit misses a point that is left out of it by about 3 meV, on average.", "The bands have a gap of 3.54 eV, against a gap of 2.41 eV in r²SCAN with spin–orbit coupling.", "Within 0.3 eV of their top, the valence bands have maxima at the zone-boundary point k = (1, 0, 0) (one valley), at the zone-boundary point k = (0.5, 0.5, 0) (one valley, in one spin–orbit branch, 0.06 eV lower), at a point near k = (0.99, 0.26, 0) (2 valleys, in one spin–orbit branch, 0.14 eV lower) and at a point near k = (0.99, 0.24, 0) (2 valleys, in one spin–orbit branch, 0.17 eV lower). Here k is in the reciprocal axes of the conventional cell. Valleys with a barrier of under 15 meV between them count as one. Where the coupling parts the spins, a valley that is named for a point may lie beside it. Where two bands cross, the interpolation can make the crossing look like a valley.", "The sums count the calculated bands' states within 1.2 eV of the band edges, with BoltzTraP2's limit on the Fermi function's argument (fd._FD_XMAX) set to 60. For the second set, our script finds the mean squared velocity at each energy in bins of 0.005 meV, on up to eight randomly shifted k-meshes.", "BoltzTraP2 interpolated the bands from 632 k-points that symmetry leaves distinct, and misses further points near the edges by about 1 meV. The crystal's lattice planes lie up to 9.3 Å apart, so each k-point near a band edge was put on a line of 12 across the zone, at right angles to those planes. As a check, the sums were repeated with lines of half as many, and with a Fourier series that is smoother from one line to the next, each time with other random shifts. That changes the given tables of Seebeck coefficients and conductivities by 4% or less, with a coefficient's size taken as at least 86 μV/K and at most 500.", "The values without an axis are for grains of all orientations side by side. It can conduct under 5% as well along a as it does at best, so the coefficient there is of little use.", "The highest power factor is sought among the dopings of 10¹⁷ to 10²¹ per cm³ that give the coefficient the carriers' own sign, and leave the Fermi level within 0.5 eV of the gap. At 900 K it is still rising at one of those limits."]}, "run_times": {"this_property": ["r²SCAN+SOC single point with band energies, 9 runs (28 atoms, 45 k-points): from 41 s (bands at 46 k-points) to 1.8 min (bands at 28 k-points) on 16 vCPUs, summing to 10 min.", "Gaussian-process model of a hybrid's correction to the bands, 4 runs: 2 to 4 s each on 4 vCPUs (AMD EPYC), summing to 11 s.", "HSE06+SOC single point with band energies, 7 runs (28 atoms, 12 k-points, bands at 6 k-points, light settings): 3.4 to 6.4 min each on 32 vCPUs (Intel Xeon), summing to 35 min.", "r²SCAN+SOC single point with band energies, 7 runs (28 atoms, 45 k-points): from 76 s (bands at 58 k-points) to 7.4 min (bands at 57 k-points) on 16 vCPUs (Intel Xeon), summing to 19 min.", "BoltzTraP2, band interpolation and Boltzmann transport, 3 runs (28 atoms, 28 bands): from 36 s (487 irreducible k-points) to 48 s (632 irreducible k-points) on 4 vCPUs (AMD EPYC), summing to 2.0 min.", "BoltzTraP2, band interpolation and search for valleys (28 atoms, 28 bands, 234 irreducible k-points): 3 s on 4 vCPUs (AMD EPYC).", "Together these used 27 vCPU-hours."]}}